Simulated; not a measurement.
{"formula": "K2ThF6", "space_group": "P-62m", "property": "effective masses", "method": {"name": "r²SCAN without spin–orbit coupling or phonons, as the bare bands' conductivity masses, averaged over each edge's carriers at 300 K", "program": "The DFT code and BoltzTraP2 26.3.1"}, "notes": ["A carrier's mass is the harmonic mean over directions.", "The distance to the next band is the least at one k-point, among the states within 0.1 eV of the edge.", "A density-of-states mass gives the effective density of states at 300 K, and can lie under the conductivity mass where a band isn't parabolic.", "In reality an actinide's 5f bands are much changed by spin–orbit coupling and by correlation, which are left out, so the figures for any edge that is made of them are only a rough guide.", "Coordinates of k are in the reciprocal axes of the conventional cell.", "The remaining notes are on the crystal's structure and ground state.", "The gap of a halide in r²SCAN is typically 25 to 35% too narrow, by our tests."], "caution": "Some of these results are doubtful; see the notes after them.", "structure": {"cell": {"a": 6.56, "c": 3.819}, "sites": [["K", "2c", "1/3", "2/3", 0], ["Th", "1b", 0, 0, 0.5], ["F", "3f", 0.2298, 0, 0], ["F", "3g", 0.6506, 0, 0.5]], "relaxed_in": "r²SCAN", "starting_structure": "a calculated one from the Materials Project"}, "values": {"electron_mass_mₑ": 6.6, "electron_masses_by_direction_mₑ": {"in the ab plane": 13, "along c": 3.4}, "electron_density_of_states_mass_mₑ": 4.6, "effective_density_of_conduction_states_at_300_K_per_cm3": 2.5e+20, "conduction_bottom_at": "Γ", "distance_to_the_next_conduction_band_eV": 0.4, "hole_mass_mₑ": 8.4, "hole_masses_by_direction_mₑ": {"in the ab plane": 18, "along c": 4.1}, "hole_density_of_states_mass_mₑ": 19, "effective_density_of_valence_states_at_300_K_per_cm3": 2.2e+21, "valence_top_at": "near k = (0.49, 0.03, 0.36)", "distance_to_the_next_valence_band_eV": 0.0}, "ground_state": {"method": "r²SCAN", "program": "dft", "energy_above_hull_meV_per_atom": 0, "magnetic_order": "none"}, "notes_on_the_results": {"notes": ["The remaining notes are on the crystal's structure and ground state.", "Learned potentials relaxed some other structures of this formula and put them higher, and DFT didn't calculate them, so one may still be lower."], "on_the_method": {"known_error": "We have no test on bands as narrow as its electrons' and holes', whose masses depend strongly on the functional, and whose real carriers often hop as small polarons."}}, "run_times": {"this_property": ["r²SCAN single point with band energies, 2 runs (9 atoms, 96 k-points): 7 s (bands at 1 k-point) and 11 s (bands at 48 k-points) on 4 vCPUs (AMD EPYC).", "r²SCAN single point with band energies, 3 runs (9 atoms, 96 k-points): from 9 s (bands at 199 k-points) to 17 s (bands at 320 k-points) on 16 vCPUs, summing to 38 s.", "BoltzTraP2, band interpolation and Boltzmann transport (9 atoms, 11 bands, 207 irreducible k-points): 8 s on 4 vCPUs (Intel Xeon).", "Together these used 12 vCPU-minutes."]}}